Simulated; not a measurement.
{"formula": "C16H10CrO6S", "space_group": "P2_1/m", "property": "relaxed structure and formation energy", "method": {"name": "r²SCAN+rVV10", "program": "dft", "known_error": "On molecular and organic crystals with hydrogen in our tests, none with a Hubbard U, it put 14 formation energies 0.1 eV per atom below their measured enthalpies, and made volumes 5% too small, on average. Its competing phases and elements may have used any of our builds. Put on one zero, their energies agreed within 0.13 meV per atom in nine of ten, but about one magnetic run in fifty ended in another state."}, "notes": ["The hull is built from a list of measured and predicted phases of these elements, in the same method. Most of those were relaxed by a learned potential and then loosely by DFT, which in a few left the potential's cell as it was.", "In our tests the cohesive energies of 22 transition metals missed by 0.4 eV per atom on average, and a compound carries its elements' errors in proportion.", "The formation energy leaves out zero-point energy, which matters with so much hydrogen.", "The cohesive energy is relative to free atoms, and not to free molecules.", "An organic compound can lie far above the hull and still keep, since its bonds change only over high barriers.", "The groups are judged by their atoms' distances, and leave out bonds to metals.", "A label such as H1 counts that element's sites, in the structure's order.", "Our list of phases has no other structure of this formula, so none was compared.", "In a crystal of molecules, the gap in r²SCAN+rVV10 was typically 35 to 45% narrower than by G₀W₀ in our tests."], "values": {"formation_energy_eV_per_atom": -0.268, "energy_above_hull_meV_per_atom": 354, "cohesive_energy_eV_per_atom": 5.29, "band_gap_eV": 2.17, "gap_is_direct": true, "least_direct_gap_eV": 2.17, "density_g_per_cm3": 1.62, "volume_Å3_per_atom": 11.55, "magnetic_order": "none", "covalent_groups_of_non_metals_per_formula_unit": {"C11H10OS": 1, "CO": 5}, "dimensions_of_bonding": 0, "is_polar": false, "nearest_neighbours_Å": {"H–C": 1.08, "C–O": 1.15, "C–C": 1.38, "C–S": 1.72, "Cr–C": 1.85}, "neighbours": {"Cr": "6 C at 1.85 to 2.08 Å [CrC₆ octahedron, uneven bonds, angles 86 to 97°]", "H1, H2, H3, H4, H5, H6, H7 and H8": "1 C at 1.08 to 1.09 Å", "C1, C13 and C14": "1 O at 1.15 Å and 1 Cr at 1.85 to 1.89 Å (O–C–Cr 172 to 179°)", "C2, C3, C4, C8 and C10": "1 H at 1.08 Å and 2 C at 1.38 to 1.41 Å (C–C–C 114 to 122°)", "C5": "3 C (2 at 1.41 and 1 at 1.42 Å)", "C6 and C9": "2 C at 1.38 to 1.45 Å (121 to 129° apart) and 1 S at 1.72 to 1.76 Å", "C7": "1 O at 1.31 Å, 1 C at 1.45 Å (O–C–C 107°) and 1 Cr at 2.08 Å", "C11": "2 H at 1.09 Å (110° apart), 1 O at 1.44 Å and 1 C at 1.50 Å (O–C–C 107°)", "C12": "3 H at 1.09 Å and 1 C at 1.50 Å", "O1": "2 C at 1.31 and 1.44 Å (123° apart)", "O2, O3 and O4": "1 C at 1.15 Å", "S": "2 C at 1.72 and 1.76 Å (91° apart)"}, "lowest_mixture_of_other_formulas": [{"formula": "C", "share_of_atoms": 0.471}, {"formula": "H2O", "space_group": "R-3", "share_of_atoms": 0.353, "formation_energy_eV_per_atom": -1.067, "structure_is_from": "the Materials Project"}, {"formula": "Cr(OH)3", "space_group": "R-3", "share_of_atoms": 0.137, "formation_energy_eV_per_atom": -1.597, "structure_is_by_analogy": true}, {"formula": "Cr2S3", "space_group": "R-3", "share_of_atoms": 0.025, "formation_energy_eV_per_atom": -1.059, "structure_is_from": "the Materials Project"}, {"formula": "S", "share_of_atoms": 0.015}], "energy_above_that_mixture_meV_per_atom": 354}, "structure": {"cell": {"a": 9.034, "b": 7.396, "c": 12.255, "beta": 106.5}, "sites": [["Cr", "2e", 0.2216, 0.25, 0.1521], ["H", "2e", 0.0777, 0.25, 0.5976], ["H", "2e", 0.1538, 0.25, 0.3962], ["H", "2e", 0.1808, 0.25, 0.807], ["H", "2e", 0.4628, 0.25, 0.8983], ["H", "2e", 0.6473, 0.25, 0.7839], ["H", "2e", 0.8354, 0.25, 0.1744], ["H", "4f", 0.1698, 0.6294, 0.7019], ["H", "4f", 0.4281, 0.6295, 0.8454], ["C", "2e", 0.0413, 0.25, 0.033], ["C", "2e", 0.2013, 0.25, 0.6378], ["C", "2e", 0.2593, 0.25, 0.7547], ["C", "2e", 0.2707, 0.25, 0.451], ["C", "2e", 0.3045, 0.25, 0.5708], ["C", "2e", 0.3997, 0.25, 0.4123], ["C", "2e", 0.4103, 0.25, 0.2966], ["C", "2e", 0.4195, 0.25, 0.8064], ["C", "2e", 0.4662, 0.25, 0.6244], ["C", "2e", 0.5241, 0.25, 0.7427], ["C", "2e", 0.6155, 0.25, 0.2043], ["C", "2e", 0.7889, 0.25, 0.2473], ["C", "4f", 0.1394, 0.0636, 0.2225], ["C", "4f", 0.2964, 0.0768, 0.0685], ["O", "2e", 0.558, 0.25, 0.3029], ["O", "2e", 0.9299, 0.25, 0.9581], ["O", "4f", 0.0879, 0.5505, 0.2636], ["O", "4f", 0.3287, 0.5221, 0.0065], ["S", "2e", 0.5702, 0.25, 0.5262]], "relaxed_in": "r²SCAN+rVV10", "before_relaxation": {"source": "a measured one from the Crystallography Open Database", "space_group": "P2_1/m", "cell": {"a": 9.293, "b": 7.633, "c": 12.441, "beta": 104.25}, "sites": [["Cr", "2e", 0.2257, 0.25, 0.1563], ["H", "2e", 0.1022, 0.25, 0.606], ["H", "2e", 0.1752, 0.25, 0.405], ["H", "2e", 0.1957, 0.25, 0.7956], ["H", "2e", 0.4474, 0.25, 0.8718], ["H", "2e", 0.6138, 0.25, 0.7624], ["H", "2e", 0.8172, 0.25, 0.1792], ["H", "4f", 0.1955, 0.6473, 0.7144], ["H", "4f", 0.4249, 0.6468, 0.8439], ["C", "2e", 0.0524, 0.25, 0.0409], ["C", "2e", 0.2042, 0.25, 0.6364], ["C", "2e", 0.2603, 0.25, 0.7492], ["C", "2e", 0.2715, 0.25, 0.4498], ["C", "2e", 0.3036, 0.25, 0.5675], ["C", "2e", 0.3947, 0.25, 0.4082], ["C", "2e", 0.4051, 0.25, 0.2928], ["C", "2e", 0.4123, 0.25, 0.795], ["C", "2e", 0.4567, 0.25, 0.6148], ["C", "2e", 0.5121, 0.25, 0.7305], ["C", "2e", 0.6081, 0.25, 0.2009], ["C", "2e", 0.7733, 0.25, 0.2415], ["C", "4f", 0.1416, 0.0669, 0.2258], ["C", "4f", 0.3011, 0.0777, 0.0744], ["O", "2e", 0.5486, 0.25, 0.298], ["O", "2e", 0.9478, 0.25, 0.9695], ["O", "4f", 0.0911, 0.5437, 0.2642], ["O", "4f", 0.335, 0.5226, 0.0179], ["S", "2e", 0.558, 0.25, 0.5156]]}}, "measured": ["Measured at an unlisted temperature: a = 9.293 Å, b = 7.633 Å, c = 12.441 Å and β = 104.25° (Bezuidenhout et al., Organometallics, 2008; COD 4071446). The relaxed volume is 8.2% smaller. In the measured cell, the relaxed fractional coordinates put every atom but H within 0.19 Å of its measured place, and every H within 0.36 Å. A measured place of H is often rough, above all where it was found with X-rays, which hardly see H and put it too near the atom that it is bonded to."], "notes_on_the_results": {"notes": ["DFT reaches this structure both by itself and after a learned potential has taken the relaxation's first steps. No distortion of lower symmetry was looked for, except any that an order of spins or orbitals brings, so the crystal may be unstable against one.", "Its volume ends 8% smaller than in the measured structure from which it began. The calculation leaves out thermal and zero-point expansion.", "The strongest bonds, judged by their lengths, form separate CrH₁₀C₁₆O₆S groups, and the shortest contact between those is H–O at 2.52 Å. Between atoms other than H it is O–O at 2.95 Å.", "The formation energy is relative to antiferromagnetic bcc Cr, H₂ molecules, graphite, O₂ molecules and orthorhombic S₈.", "No moments survive from a start with parallel spins.", "The band gap is direct, at the zone-boundary point k = (0.5, 0, −0.5). The conduction bands are as low at a point near k = (0.5, 0.27, 0), to within 0.01 eV. Here k is in the reciprocal axes of the conventional cell."]}, "run_times": {"relaxation_and_ground_state": ["The learned potential PET-OMat, first guess at the structure, which DFT may not use (68 atoms): 48 s on 4 vCPUs (AMD EPYC).", "r²SCAN+rVV10 single point, 2 runs (68 atoms, 12 k-points, spin-polarised): 29 to 31 s each on 16 vCPUs (Intel Xeon).", "r²SCAN+rVV10 relaxation, 5 runs (68 atoms): from 11 s (12 k-points, 2 steps) to 65 s (12 k-points, 12 steps) on 16 vCPUs, summing to 2.5 min.", "r²SCAN+rVV10 single point with band energies, 3 runs (68 atoms, 12 k-points): from 11 s (bands at 25 k-points) to 25 s (bands at 22 k-points) on 16 vCPUs, summing to 58 s.", "Together these used 75 vCPU-minutes."]}}